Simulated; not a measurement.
{"formula": "Rb2Sc2PaTe6", "space_group": "C2/m", "property": "relaxed structure and formation energy", "method": {"name": "r²SCAN+rVV10", "program": "dft", "known_error": "On compounds of Pa to Cm in our tests, with or without rVV10, it missed over 50 measured formation enthalpies by 0.07 to 0.08 eV per atom and 147 volumes by 2.2% on average. Its competing phases and elements may have used any of our builds. Put on one zero, their energies agreed within 0.13 meV per atom in nine of ten, but about one magnetic run in fifty ended in another state."}, "notes": ["A learned potential took the relaxation's first steps, and DFT finished it. No distortion of lower symmetry was looked for, except any that an order of spins or orbitals brings, so the crystal may be unstable against one.", "The values with spin–orbit coupling rest on a further run, with no atom moved and the spins started along c. All the others leave it out. With Pa to Cm we haven't tested the coupling's effect on the formation energy against measurement, and it can differ much between functionals and between programs.", "The hull is built from a list of measured and predicted phases of these elements, in the same method. Most of those were relaxed by a learned potential and then loosely by DFT, which in a few left the potential's cell as it was.", "In our tests the cohesive energies of 22 transition metals missed by 0.4 eV per atom on average, and a compound carries its elements' errors in proportion.", "In our tests the cohesive energies of Th to Cm missed by up to 1 eV per atom.", "A label such as Te1 counts that element's sites, in the structure's order.", "The formation energy is relative to bcc Rb, hcp Sc (ferromagnetic in r²SCAN+rVV10, unlike the real metal; the moments lower that metal by about 40 meV per Sc atom), tetragonal Pa and trigonal Te.", "Our list of phases has no other structure of this formula, so none was compared.", "Few compounds of Pa have been made, so a missing competing phase is likelier than usual.", "A partly filled 5f shell has several states in r²SCAN, and a calculation can end in one that is up to 0.1 eV per atom above the lowest, with another gap and another ranking of the magnetic orders.", "The moments on protactinium are the spins alone, without the orbital moment, which opposes the spin and is usually as large or larger. The real moments on protactinium, and their order, may be quite different, or they may vanish.", "Protactinium has no stable isotope, so this crystal is radioactive.", "With moments on an open 5f shell, the gap in r²SCAN+rVV10 was typically one to two thirds of HSE06's in our tests, both without spin–orbit coupling, which may narrow them.", "With spin–orbit coupling a gap in r²SCAN+rVV10 is usually too narrow, so it needn't be nearer the real one than the gap without.", "r²SCAN+rVV10 can choose the wrong magnetic order, or give one to a crystal that really has none."], "caution": "Some of these results are doubtful; see the notes after them.", "structure": {"cell": {"a": 7.421, "b": 12.916, "c": 8.947, "beta": 105.58}, "sites": [["Rb", "4g", 0, 0.1621, 0], ["Sc", "4h", 0, 0.3325, 0.5], ["Pa", "2c", 0, 0, 0.5], ["Te", "4i", 0.2863, 0, 0.3049], ["Te", "8j", 0.2373, 0.172, 0.6953]], "relaxed_in": "r²SCAN+rVV10", "before_relaxation": {"source": "a calculated one from the Alexandria database", "space_group": "C2/m", "cell": {"a": 7.435, "b": 12.925, "c": 9.133, "beta": 105.47}, "sites": [["Rb", "4g", 0, 0.1636, 0], ["Sc", "4h", 0, 0.3324, 0.5], ["Pa", "2c", 0, 0, 0.5], ["Te", "4i", 0.2833, 0, 0.3081], ["Te", "8j", 0.2356, 0.1707, 0.6926]]}}, "values": {"formation_energy_eV_per_atom": -1.359, "energy_above_hull_meV_per_atom": 3, "cohesive_energy_eV_per_atom": 4.27, "band_gap_eV": 0.56, "gap_is_direct": false, "least_direct_gap_eV": 0.58, "density_g_per_cm3": 5.06, "volume_Å3_per_atom": 37.55, "magnetic_order": "ferromagnetic", "kind_of_order_is_decided_in_this_method": false, "net_moment_μB_per_formula_unit": 1.0, "formation_energy_with_spin_orbit_eV_per_atom": -1.352, "band_gap_with_spin_orbit_eV": 0.39, "dimensions_of_bonding": 3, "is_polar": false, "nearest_neighbours_Å": {"Sc–Te": 2.95, "Pa–Te": 3.07, "Rb–Te": 3.6}, "neighbours": {"Rb": "6 Te (2 at 3.60, 2 at 3.62 and 2 at 3.64 Å)", "Sc": "6 Te (2 at 2.95, 2 at 2.96 and 2 at 2.97 Å) [ScTe₆ octahedron]", "Pa": "6 Te (4 at 3.07 and 2 at 3.09 Å) [PaTe₆ octahedron, angles 87 to 93°]", "Te1": "2 Sc at 2.96 Å, 1 Pa at 3.09 Å and 2 Rb at 3.64 Å", "Te2": "2 Sc at 2.95 and 2.97 Å, 1 Pa at 3.07 Å and 2 Rb at 3.60 and 3.62 Å"}, "lowest_mixture_of_other_formulas": [{"formula": "Rb2Pa2Te5", "space_group": "Cmce", "share_of_atoms": 0.409, "formation_energy_eV_per_atom": -1.2, "structure_is_from": "Alexandria"}, {"formula": "RbSc3Te5", "space_group": "C2/m", "share_of_atoms": 0.409, "formation_energy_eV_per_atom": -1.473, "structure_is_by_analogy": true}, {"formula": "RbScTe2", "space_group": "R-3m", "share_of_atoms": 0.182, "formation_energy_eV_per_atom": -1.474, "structure_is_by_analogy": true}], "energy_above_that_mixture_meV_per_atom": 3}, "notes_on_the_results": {"notes": ["Through its 6 Te, Sc shares edges with 3 Sc and 3 Pa. Through its 6 Te, Pa shares edges with 6 Sc. That count leaves out Rb.", "The magnetic order is undecided, since the lowest states are too close to rank with confidence.", "The band gap is indirect, from Γ to the zone-boundary point k = (0.5, 0.5, −0.5). Both edges of the gap belong to the majority spin. The least direct gap within one spin lies at the zone-boundary point k = (0.5, 0.5, −0.5). Here k is in the reciprocal axes of the conventional cell.", "Spin–orbit coupling changes the gap by at most a third, and on average narrows the direct gaps by under a third of the least one, so the bands are taken not to be inverted by it."]}, "run_times": {"relaxation_and_ground_state": ["The learned potential PET-MAD, first guess at the structure, which DFT may not use (11 atoms): 15 s on 4 vCPUs (AMD EPYC).", "r²SCAN+rVV10 single point, 5 runs (11 atoms): from 16 s (30 k-points, light settings) to 32 s (3×3×3 k-mesh, spin-polarised) on 4 vCPUs (Intel Xeon), summing to 2.3 min.", "r²SCAN+rVV10 single point, 10 runs (spin-polarised): from 14 s (11 atoms, 40 k-points, light settings) to 87 s (44 atoms, 10 k-points, light settings) on 16 vCPUs, summing to 5.1 min.", "r²SCAN+rVV10 relaxation, 3 runs (spin-polarised): from 33 s (22 atoms, 50 k-points, 2 steps) to 52 s (11 atoms, 48 k-points, 6 steps) on 16 vCPUs, summing to 2.2 min.", "r²SCAN+rVV10 single point with band energies, 3 runs (11 atoms, spin-polarised): from 17 s (30 k-points, bands at 13 k-points) to 48 s (100 k-points, bands at 46 k-points) on 16 vCPUs, summing to 89 s.", "r²SCAN+rVV10+SOC single point with band energies, 2 runs (11 atoms, 30 k-points): 25 s (with a search for the band edges over many further k-points) and 56 s (bands at 13 k-points) on 16 vCPUs.", "Together these used 2.9 vCPU-hours."]}}